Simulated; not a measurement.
{"property": "core-level binding energies and their shifts (XPS)", "surface": "dried amorphous SiO₂, with strained, exposed Si and 1.4 free OH per nm²", "species": "O3 (ozone), adsorbed whole. 1 of its O is bonded to 1 Si of the surface.", "structure_from": "r²SCAN+rVV10 in our DFT code relaxed it, after a search with a learned potential. It's the lowest structure found in which the adsorbate stays whole, and its reactions, which may lead lower, weren't searched for.", "series": ["Core levels after adsorption of oxidants on dried amorphous SiO₂, with strained, exposed Si and 1.4 free OH per nm², changing the oxidant", "Core levels after adsorption of O3 on amorphous SiO₂, changing how the surface is ended"], "slab": "The slab was cut from a glass that the learned potential PET-MAD-S 1.6 quenched from the melt, and that r²SCAN+rVV10 relaxed to zero stress. Its lower part is held, and the cut bonds there are capped with H or OH. That potential chose which silanols to condense, and annealed the top, and r²SCAN+rVV10 then chose among several forms. Here its cell has 61 O, 29 Si and 8 H in all, on 1.45 nm², which makes 0.69 of the added species per nm². This is one patch of 1.5 nm² of one glass, whose sites differ from each other and from other patches'. It has strained small rings, and hollows about 5 Å deep. Its two silanols are a vicinal pair, with no hydrogen bond. One top Si is strongly flattened, and may be unusually reactive. The clean face is metastable, as a rearranged form of a slab of 95 atoms lies about 2.4 eV lower in r²SCAN+rVV10.", "definition": "A binding energy is the energy that takes one electron out of that atom's core shell, with the other electrons relaxed and the nuclei held, as in the main line of an X-ray photoelectron spectrum (XPS). It counts from the clean face's vacuum level, with the substrate's own lines held where they are on the clean face, as spectra are aligned in practice. A measured spectrum counts from the sample's Fermi level, and so lies several eV lower, so it's the distances between the lines here, the substrate's included, that compare with one. A shift is this line less the other, so that a positive one is a higher binding energy. Its initial-state part is the change in the depth of the shell's Kohn–Sham level without a hole, and its final-state part is the rest, which is negative where the hole is better screened. Satellites, multiplets and vibrations are left out.", "method": "Plane-wave PAW DFT in VASP 6.6.1, in r²SCAN, HSE06 and PBEsol, all on that one structure, with a cutoff of 450 eV, real-space projectors, Gaussian smearing of 0.05 eV, the Γ point, and the Coulomb kernel cut off across the vacuum. The PAW files are O, Si_GW and H. Each energy is the difference of two self-consistent total energies, with and without the hole (ΔSCF). The hole is spherical and has no spin, and the rest of the core is frozen. The runs are spin-polarised, with the total moment held at 0 μB. The electron leaves the slab. Our own classical correction turns the thin slab, with a hole in every cell, into a thick solid with one hole. It treats the hole as a charge in a layered dielectric (after Komsa and Pasquarello, Phys. Rev. Lett. 110, 095505, 2013), whose permittivity is the slab's own answer to a field in r²SCAN. With a hole the bands' fillings are held, with few or no empty bands, so VASP's warnings of too few bands and of their order are expected. The energy is minimised until a step gains under 3 meV, or for at most 21 steps (twice, if those still gain over 30), in PBEsol from the ground state's orbitals, and then in each other functional from the last one's. That aims at the state which grows out of the ground state, though where the hole pulls an empty level down, electrons can drift into it. Charges are Bader's, from critic2, and count the hole's own. They're only a rough guide to a shift, since a hole makes its atom's basin swell, and the border between two atoms of one element moves easily. So a species' gain of Bader electrons overstates what the hole draws from the slab, most of all where its atom is bonded to the surface. A bond here is a distance within about 0.4 Å of the sum of two covalent radii.", "scale": "The calculation gives only differences, so each functional is made to match one measured line of each element, which no shift depends on: O 1s at 539.9 eV in H2O gas (as given by Ozaki et al., 2016); Si 2p3/2 at 107.1 eV in SiH4 gas (our estimate from the 107.3 eV that Ozaki et al., 2016 give for Si 2p, which we take for the doublet's centre).", "known_errors": "Our lab check was on OH, water and small molecules on oxides, half of them on TiO₂. r²SCAN missed 14 measured shifts between two lines of one element in one sample by 0.30 eV on average, or 11% of their mean size (HSE06 by 0.31 eV and PBEsol by 0.29 eV), and by 1.1 at most, and had the right sign in 14 of the 14 of 0.2 eV or more. It missed 4 distances between lines of unlike elements by 0.34 eV on average, or 0.16% (HSE06 by 0.26 eV and PBEsol by 0.53 eV), and by 0.5 at most. That met our own marks. It had no case like this one, with such a species on this sort of substrate, so these values' errors may be larger. On the molecules by which we chose the PAW files, r²SCAN's shifts differed on average from those of all-electron PySCF, whose whole core relaxes, by 0.03 eV for O (2%; 8 molecules; 0.05 eV in the final-state part alone) and 0.18 eV for Si (7%; 6 molecules; 0.11 eV in the final-state part alone). In tests on a few insulators and semiconductors, a line moved by 0.03 eV on average and 0.16 at most with the holes twice as far apart, at the same coverage (21 holes, in PBEsol); by 0.03 eV on average and 0.10 at most with a thicker slab (9 holes, in PBEsol); by 0.01 eV on average and 0.08 at most with a finer k-mesh (15 holes, in PBEsol); by 0.03 eV on average and 0.13 at most with a cutoff of 600 eV and exact projectors (9 holes, in r²SCAN). Between our thin slabs of one compound, the distance of the substrate's own lines from each other varies by up to about 0.4 eV (0.7 in SrTiO₃). No shift of a surface species from a free molecule was checked against measurements, and such a one also has the error of the face's vacuum level. The lines are for this coverage, and include the field of the species in the other cells. In three PBEsol tests outside metals, a quarter of the coverage moved a line by 0.14 to 0.37 eV, or 14 to 27% of the species' change to the vacuum level. A line also depends on its structure: bonds 0.02 Å shorter moved one molecule's Hf 4f by 0.22 eV.", "substrate": {"about": "Its own lines are of a hole on one atom near the clean slab's middle, which is only 5 Å under its outermost atoms, moved by their initial-state shifts to the mean of that element's atoms there.", "binding_energy_eV": {"Si 2p3/2": {"r²SCAN": 108.81, "HSE06": 108.85, "PBEsol": 108.57}, "O 1s": {"r²SCAN": 538.17, "HSE06": 538.16, "PBEsol": 538.18}}, "standard_deviation_of_those_atoms'_levels_in_r²SCAN_eV": {"Si": 0.18, "O": 0.16}, "electronic_permittivity_in_the_slab's_middle_in_r²SCAN": 2.4, "change_of_the_vacuum_level_from_the_clean_face's_in_r²SCAN_eV": -0.17}, "lines": [{"line": "O 1s", "atom": "O1", "which_is": "O in O3, bonded to O, and to Si of the surface", "atoms_like_it_with_itself": 1, "bond_lengths_ang": {"O": [1.46], "surface Si": [1.75]}, "height_over_the_clean_face's_outermost_heavy_atom_ang": 0.1, "rerun": "So r²SCAN and HSE06 were run again from r²SCAN's own ground state, which stops sooner, with less of that transfer, and those are the values here. Where a transfer is real, the first value may be the better one. PBEsol's correction for the images takes the new dipole too. At first r²SCAN gave 537.94 eV.", "doubt": "Its energy was slow to settle, probably as electrons drifted into a level that the hole pulls down. So every functional's value may include some or all of that transfer, and a measured line may be split, or lie higher. In PBEsol the moments change much with the hole, so that value may include a change of magnetic state.", "binding_energy_eV": {"r²SCAN": 538.27, "HSE06": 538.29, "PBEsol": 538.45}, "shifts": [{"from": "the substrate's own line", "eV": {"r²SCAN": 0.1, "HSE06": 0.13, "PBEsol": 0.27}, "initial-state_part_in_r²SCAN_eV": 2.08, "final-state_part_in_r²SCAN_eV": -1.98}, {"from": "free O3's O bonded to O", "eV": {"r²SCAN": -3.48, "HSE06": -3.46, "PBEsol": -3.32}, "initial-state_part_in_r²SCAN_eV": -0.32, "final-state_part_in_r²SCAN_eV": -3.16}], "in_r²SCAN": {"bader_charge_without_and_with_the_hole_e": [-0.66, -0.45], "species'_gain_of_bader_electrons_with_the_hole": 0.51, "correction_for_the_hole's_images_already_included_eV": 2.16}}, {"line": "O 1s", "atom": "O2", "which_is": "O in O3, bonded to O", "atoms_like_it_with_itself": 1, "bond_lengths_ang": {"O": [1.23]}, "height_over_the_clean_face's_outermost_heavy_atom_ang": 1.2, "rerun": "So r²SCAN and HSE06 were run again from r²SCAN's own ground state, which stops sooner, with less of that transfer, and those are the values here. Where a transfer is real, the first value may be the better one. PBEsol's correction for the images takes the new dipole too. At first r²SCAN gave 539.16 eV.", "doubt": "Its energy was slow to settle, probably as electrons drifted into a level that the hole pulls down. So every functional's value may include some or all of that transfer, and a measured line may be split, or lie higher. In r²SCAN and HSE06 the moments change much with the hole, so that value may include a change of magnetic state.", "binding_energy_eV": {"r²SCAN": 539.51, "HSE06": 539.54, "PBEsol": 539.52}, "shifts": [{"from": "the substrate's own line", "eV": {"r²SCAN": 1.35, "HSE06": 1.38, "PBEsol": 1.35}, "initial-state_part_in_r²SCAN_eV": 3.68, "final-state_part_in_r²SCAN_eV": -2.33}, {"from": "free O3's O bonded to O", "eV": {"r²SCAN": -2.24, "HSE06": -2.22, "PBEsol": -2.25}, "initial-state_part_in_r²SCAN_eV": 1.27, "final-state_part_in_r²SCAN_eV": -3.51}], "in_r²SCAN": {"bader_charge_without_and_with_the_hole_e": [-0.04, -0.06], "species'_gain_of_bader_electrons_with_the_hole": 0.57, "moment_without_and_with_the_hole_muB": [-0.24, -0.11], "correction_for_the_hole's_images_already_included_eV": 2.13}}, {"line": "O 1s", "atom": "O3", "which_is": "O in O3, bonded to 2 O", "atoms_like_it_with_itself": 1, "bond_lengths_ang": {"O": [1.23, 1.46]}, "height_over_the_clean_face's_outermost_heavy_atom_ang": 1.2, "rerun": "So r²SCAN and HSE06 were run again from r²SCAN's own ground state, which stops sooner, with less of that transfer, and those are the values here. Where a transfer is real, the first value may be the better one. PBEsol's correction for the images takes the new dipole too. At first r²SCAN gave 542.17 eV.", "doubt": "Its energy was slow to settle, probably as electrons drifted into a level that the hole pulls down. So every functional's value may include some or all of that transfer, and a measured line may be split, or lie higher. In r²SCAN and HSE06 the moments change much with the hole, so that value may include a change of magnetic state.", "binding_energy_eV": {"r²SCAN": 542.51, "HSE06": 542.5, "PBEsol": 542.57}, "shifts": [{"from": "the substrate's own line", "eV": {"r²SCAN": 4.34, "HSE06": 4.34, "PBEsol": 4.39}, "initial-state_part_in_r²SCAN_eV": 6.5, "final-state_part_in_r²SCAN_eV": -2.16}, {"from": "free O3's O bonded to 2 O", "eV": {"r²SCAN": -4.79, "HSE06": -5.02, "PBEsol": -4.69}, "initial-state_part_in_r²SCAN_eV": -0.91, "final-state_part_in_r²SCAN_eV": -3.88}], "in_r²SCAN": {"bader_charge_without_and_with_the_hole_e": [0.17, 0.08], "species'_gain_of_bader_electrons_with_the_hole": 0.64, "moment_without_and_with_the_hole_muB": [-0.23, -0.12], "correction_for_the_hole's_images_already_included_eV": 2.13}}, {"line": "Si 2p3/2", "atom": "Si4", "which_is": "surface Si bonded to 4 O, and to O of the species", "atoms_like_it_with_itself": 1, "bond_lengths_ang": {"O": [1.7, 1.7, 1.72, 1.78], "species O": [1.75]}, "height_over_the_clean_face's_outermost_heavy_atom_ang": -1.5, "rerun": "So r²SCAN and HSE06 were run again from r²SCAN's own ground state, which stops sooner, with less of that transfer, and those are the values here. Where a transfer is real, the first value may be the better one. PBEsol's correction for the images takes the new dipole too. At first r²SCAN gave 109.14 eV.", "doubt": "Its energy was slow to settle, probably as electrons drifted into a level that the hole pulls down. So every functional's value may include some or all of that transfer, and a measured line may be split, or lie higher. ", "binding_energy_eV": {"r²SCAN": 109.39, "HSE06": 109.46, "PBEsol": 109.12}, "shifts": [{"from": "the substrate's own line", "eV": {"r²SCAN": 0.58, "HSE06": 0.61, "PBEsol": 0.55}, "initial-state_part_in_r²SCAN_eV": 0.91, "final-state_part_in_r²SCAN_eV": -0.33}], "in_r²SCAN": {"bader_charge_without_and_with_the_hole_e": [3.23, 3.38], "correction_for_the_hole's_images_already_included_eV": 2.09}}], "agreement_of_the_functionals": {"shifts_whose_sign_they_agree_on": 7, "shifts_whose_sign_they_disagree_on": 0, "their_mean_span": "0.12 eV, or 5% of the shifts' mean size"}, "clean_face's_top_atoms'_binding_energies_in_r²SCAN_eV": ["O bonded to H and Si, 0.3 Å deep: 538.64", "Si bonded to 4 O, 1.1 Å deep: 109.34", "O bonded to 2 Si, 1.6 Å deep: 537.91"], "structure": {"about": "In Å, with z along the outward normal. The atoms with lines are numbered, and the rest of the species and the slab's nearest atoms follow.", "cell_ang": [[12.048, 0.0, 0.0], [-0.184, 12.041, 0.0], [0.0, 0.0, 22.0]], "atoms": ["O1 0.00 0.00 0.00", "O2 -1.79 0.92 1.06", "O3 -0.58 0.72 1.13", "Si4 -0.76 0.19 -1.56", "O 0.21 -1.10 -2.09", "O -2.29 -0.55 -1.49", "O 0.15 1.25 -2.56", "O -1.44 1.77 -1.11", "O -2.12 0.79 -4.05", "O -3.97 1.40 -1.10", "Si -3.89 -0.16 -1.68", "Si -2.83 2.58 -1.41", "Si 1.39 -1.57 -3.12", "Si 0.28 2.02 -3.99", "O -1.92 -1.83 -3.92", "Si -2.89 -0.61 -4.31"]}, "run_times": ["the ground state of a slab in VASP, in PBEsol and then r²SCAN and then HSE06, with its answer to a field (98 atoms): 1,513 s on 16 vCPUs (Intel Xeon).", "a core hole of a slab in VASP, in PBEsol and then r²SCAN and then HSE06, 4 runs (98 atoms): 1,206 to 2,446 s each on 16 vCPUs (AMD EPYC, Intel Xeon).", "a core hole of a slab in VASP, in r²SCAN and then HSE06, 4 runs (98 atoms): 2,256 to 2,925 s each on 16 vCPUs (AMD EPYC, Intel Xeon)."]}